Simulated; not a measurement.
{"formula": "RbNaCdTe2", "space_group": "I-4m2", "property": "effective masses", "method": {"name": "r²SCAN+rVV10 without spin–orbit coupling or phonons, as the bare bands' conductivity masses, averaged over each edge's carriers at 300 K", "program": "The DFT code and BoltzTraP2 26.3.1", "known_error": "In our tests against HSE06 with spin–orbit coupling, r²SCAN's mean masses were 8% off for the electrons of 12 semiconductors and 13% off for the holes of nine, which were mostly too light."}, "notes": ["A carrier's mass is the harmonic mean over directions.", "The distance to the next band is the least at one k-point, among the states within 0.1 eV of the edge.", "Spin–orbit coupling on its heavy atoms can change the masses markedly.", "The remaining notes are on the crystal's structure and ground state.", "The gap in r²SCAN+rVV10 is typically 20 to 30% too narrow, by our tests.", "With spin–orbit coupling a gap in r²SCAN+rVV10 is usually too narrow, so it needn't be nearer the real one than the gap without."], "values": {"electron_mass_mₑ": 0.2, "electron_masses_by_direction_mₑ": {"in the ab plane": 0.21, "along c": 0.17}, "electron_density_of_states_mass_mₑ": 0.19, "effective_density_of_conduction_states_at_300_K_per_cm3": 2.1e+18, "conduction_bottom_at": "Γ", "distance_to_the_next_conduction_band_eV": 1.44, "hole_mass_mₑ": 0.64, "hole_masses_by_direction_mₑ": {"in the ab plane": 3.6, "along c": 0.24}, "hole_density_of_states_mass_mₑ": 2.3, "effective_density_of_valence_states_at_300_K_per_cm3": 8.7e+19, "valence_top_at": "Γ", "distance_to_the_next_valence_band_eV": 0.17}, "structure": {"cell": {"a": 4.712, "c": 15.343}, "sites": [["Rb", "2a", 0, 0, 0], ["Na", "2c", 0, 0.5, 0.25], ["Cd", "2d", 0, 0.5, 0.75], ["Te", "4e", 0, 0, 0.3651]], "relaxed_in": "r²SCAN+rVV10", "starting_structure": "a calculated one from the Alexandria database"}, "ground_state": {"method": "r²SCAN+rVV10", "program": "dft", "energy_above_hull_meV_per_atom": 10, "magnetic_order": "none"}, "run_times": {"this_property": ["r²SCAN+rVV10 single point with band energies, 3 runs (5 atoms, 75 k-points): from 9 s (bands at 1 k-point) to 23 s (bands at 165 k-points) on 4 vCPUs (Intel Xeon), summing to 49 s.", "r²SCAN+rVV10 single point with band energies, 4 runs (5 atoms, 75 k-points): from 12 s (bands at 257 k-points) to 14 s (bands at 320 k-points) on 16 vCPUs (Intel Xeon), summing to 50 s.", "BoltzTraP2, band interpolation and Boltzmann transport (5 atoms, 4 bands, 697 irreducible k-points): 22 s on 4 vCPUs (AMD EPYC).", "Together these used 18 vCPU-minutes."]}}